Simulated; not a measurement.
{"molecule": "MoCp(OH)2", "what": "How (cyclopentadienyl)dihydroxomolybdenum ionises, takes up an electron and breaks into ions, in the gas", "formula": "C5H7MoO2", "ligands": {"Cp": "cyclopentadienyl", "OH": "hydroxo"}, "about": "Each species is calculated as one molecule in vacuum, in its lowest form found. Molecules are chosen to fill series, and some have never been made.", "series": ["The ions of MCp(OH)2, in the gas", "The ions of MoCpX2, in the gas", "The ions of MoCpₙ(OH)2, in the gas", "The ions of MoCp₃₋ₙ(OH)ₙ, in the gas", "The ions of MoCp(OH)ₙ, in the gas", "Ions by the loss of Cp from MCp(OH)2, in the gas", "Ions by the loss of Cp from MoCpX2, in the gas", "Ions by the loss of Cp from MoCp(OH)ₙ, in the gas", "Ions by the loss of OH from MCp(OH)2, in the gas", "Ions by the loss of X from MoCpX2, in the gas", "Ions by the loss of OH from MoCpₙ(OH)2, in the gas", "Ions by the loss of OH from MoCp₃₋ₙ(OH)ₙ, in the gas"], "method": {"program": "PySCF 2.15.1, with density fitting. Our own code converges most of its orbitals, by direct minimisation, moves the atoms, and does some of its sums in a faster order.", "structures": "Relaxed in ωB97X-D3(BJ) and def2-TZVP (def2-SVP on C and H past 12 atoms), with core potentials beyond Kr, and with diffuse s and p functions for an anion. Differences of its forces gave the harmonic vibrations. Hirshfeld's charges and spins rest on spherical, spin-restricted Hartree–Fock atoms in their ground configurations, with fractional fillings.", "search": "A neutral's shapes, conformers and spins were searched with the learned potential OrbMol-v2, and then with DFT. Each ion was relaxed in its likely spins, first in def2-SVP, from the neutral's structure, from forms that the potential proposed and, with up to 8 atoms, from stretched and bent ones. It's the lowest form that any start reached, even if its bonds changed. Other isomers weren't searched for, and may lie lower.", "energies": "Differences of single points on those structures, with all electrons and scalar relativity (X2C), in x2c-TZVPPall with diffuse s, p and d functions (on H, x2c-TZVPall with a diffuse s). Each electronic state is the lowest found in ωB97X-D3(BJ), and the other methods start from it. Open shells are unrestricted, and so is a singlet where that was found to lower it. The main method is ωB97M-V, whose VV10 term is added after convergence, and B2GP-PLYP is a double hybrid. Each species has the spin that is lowest in ωB97M-V, unless all three other functionals put another lower. PBE0, and r²SCAN more so, tend to spread a hole or an extra electron too widely, which makes such ions too stable. An anion counts only if it holds its electron, in ωB97M-V and at its own structure, since the energy of one that doesn't depends on the basis.", "CCSD(T)": "On BHandHLYP's determinant of the same state, in x2c-QZVPPall with diffuse s to f functions (on H, x2c-TZVPPall with diffuse s and p). The empty orbitals are cut to the natural ones with fillings over about 10⁻⁴, and MP2 adds the rest. The valence is correlated, with the outer core of groups 1 to 12 and the filled d shell of groups 13 and 14. It isn't extrapolated to a complete basis.", "shared_terms": "Every method's value includes the same spin–orbit shift, from two-component X2C with Boettger's screening, in a split-valence basis, with 30% exact and 70% non-collinear Slater exchange, whose spin part is scaled where a transition metal's spin would otherwise change. In tests that scaling itself lowered a state by up to 0.14 eV (2% of an ionisation energy), and which states had it isn't recorded. The shift can also miss much of a degenerate level's lowering, which matters most in small radicals of heavy metals. Adiabatic values and thresholds are for 0 K, with the same unscaled zero-point energies. Vertical ones have none. An affinity is positive where the anion lies below the neutral.", "neutrals_whose_search_was_refined_in_PBE0-D3(BJ)_in_dft": ["Cp", "OH"]}, "checks_against_measurements": ["On 24 measured vertical ionisation energies of transition metals' compounds (d⁰ and d¹⁰ halides and oxides, metallocenes and two carbonyls), ωB97M-V is off by a mean of 0.22 eV (2.3%), which passes the limit of 5% that was set beforehand, as do its trends. It had no case like this one, so this counts as unchecked.", "On 23 measured adiabatic ionisation energies of transition metals' compounds (small oxides, carbonyls, Cp compounds and three monofluorides), ωB97M-V is off by a mean of 0.22 eV (2.9%), which passes the limit of 5% that was set beforehand, as do its trends. It had no case like this one, so this counts as unchecked.", "On 36 measured adiabatic electron affinities of transition metals' compounds (mostly oxides and carbonyls, with only two halides), ωB97M-V is off by a mean of 0.20 eV (9.8%), which passes the limit of 12% that was set beforehand, as do its trends. It had no case like this one, so this counts as unchecked.", "On 14 measured vertical detachment energies (two thirds of them of metal halides' closed-shell anions), ωB97M-V is off by a mean of 0.13 eV (2.7%), but that is too few to judge. It gave no value for 1 more. Its mean signed error is -2.0%, and its largest is 0.22 eV. Its differences between related molecules are 17% off, and 5 of the 5 that are clearly not zero have the right sign. The other methods' mean errors are PBE0-D3(BJ) 11.1% on 14, r²SCAN-D4 15.0% on 14, B2GP-PLYP-D3(BJ) 5.4% on 14, CCSD(T) 1.2% on 14.", "On 16 measured thresholds of dissociative ionisation (of halomethanes, three hydrides and three carbonyls), ωB97M-V is off by a mean of 0.25 eV (2.1%), which passes the limit of 3% that was set beforehand, as do its trends. It had no case like this one, so this counts as unchecked.", "Vertical affinities and the other thresholds have no check of their own."], "check_of_the_search": "120 of these molecules, of up to 25 atoms, were drawn at random and calculated again from other starts, with twice the search. Of 63 main-group ones, 59 kept their ionisation energies and adiabatic affinity within 0.05 eV (about 0.5% of an ionisation energy), and in 1 a value changed by over 0.2 eV or only one search found the ion. Of 57 with a transition metal, 54 kept their ionisation energies and adiabatic affinity within 0.05 eV (about 0.5% of an ionisation energy), and in none a value changed by over 0.2 eV or only one search found the ion.", "check_in_a_second_code": "Psi4 1.11 repeated ωB97M-V's single points for 56 small molecules drawn at random, from its own first guess and with no search for the electronic state. Of 99 adiabatic ionisation energies and affinities, 88 agree within 0.02 eV (about 0.2% of an ionisation energy, or 1% of an affinity), and 9 differ by over 0.1 eV. In 8 of those Psi4's total energies are the higher, as they would be if it stopped in a higher state. The median difference is 0.3 meV. ", "doubts": ["Some of these results are doubtful; see the notes after them."], "ionisation": {"vertical_ionisation_energy": {"eV": {"ωB97M-V": 6.5, "PBE0-D3(BJ)": 6.28, "r²SCAN-D4": 6.19, "B2GP-PLYP-D3(BJ)": 6.32, "CCSD(T)": 6.45}, "agreement": "They agree on its sign, and span 0.31 eV (5% of ωB97M-V's).", "of_which_eV": {"spin–orbit": 0.0}}, "adiabatic_ionisation_energy": {"eV": {"ωB97M-V": 6.23, "PBE0-D3(BJ)": 6.24, "r²SCAN-D4": 6.2, "B2GP-PLYP-D3(BJ)": 6.08, "CCSD(T)": 6.18}, "agreement": "They agree on its sign, and span 0.16 eV (3% of ωB97M-V's).", "of_which_eV": {"zero-point": 0.08, "spin–orbit": 0.0}}, "the_ion's_relaxation_from_the_neutral's_structure_in_ωB97M-V_eV": -0.34, "the_orbital_that_is_emptied_in_ωB97M-V": {"percent_on": {"Mo 4d": 80, "Mo 5s": 9, "C 2p": 6}, "rms_radius_Å": 1.4, "without_that_electron_it_is_a": "triplet"}}, "attachment": {"vertical_electron_affinity": {"eV": {"ωB97M-V": 0.05, "PBE0-D3(BJ)": 0.04, "r²SCAN-D4": 0.04, "B2GP-PLYP-D3(BJ)": 0.2, "CCSD(T)": 0.24}, "agreement": "They leave its sign open, as one is within 0.05 eV of zero, and span 0.20 eV.", "of_which_eV": {"spin–orbit": 0.0}}, "adiabatic_electron_affinity": {"eV": {"ωB97M-V": 0.78, "PBE0-D3(BJ)": 0.81, "r²SCAN-D4": 0.82, "B2GP-PLYP-D3(BJ)": 0.86, "CCSD(T)": 0.9}, "agreement": "They agree on its sign, and span 0.12 eV (15% of ωB97M-V's).", "of_which_eV": {"zero-point": 0.06, "spin–orbit": 0.0}}, "anion's_vertical_detachment_energy": {"eV": {"ωB97M-V": 1.02, "PBE0-D3(BJ)": 0.91, "r²SCAN-D4": 0.9, "B2GP-PLYP-D3(BJ)": 1.08, "CCSD(T)": 1.11}, "agreement": "They agree on its sign, and span 0.21 eV (21% of ωB97M-V's).", "of_which_eV": {"spin–orbit": 0.0}}, "the_ion's_relaxation_from_the_neutral's_structure_in_ωB97M-V_eV": -0.67, "the_extra_electron's_orbital_in_the_relaxed_anion_in_ωB97M-V": {"percent_on": {"Mo 4d": 70, "C 2p": 14, "Mo 5s": 11}, "rms_radius_Å": 1.7, "without_that_electron_it_is_a": "quartet"}}, "breaking": {"a_threshold_is": "The least energy that an electron has to bring, for two parts at rest in their lowest forms. An ion can appear later than that, since no barrier or rate of breaking is calculated, and attachment happens only at the molecule's resonances, which aren't calculated either. A negative threshold means that the step gives out energy. To break a bond into neutrals or an ion pair, an electron usually has to excite the molecule first, which can take several eV more than the energy given. Only the breaks that are listed were calculated, and another, such as one within a ligand or the loss of H2 or HX, may need less.", "breaks": [{"parts": [{"species": "Mo(OH)2", "name": "dihydroxomolybdenum", "spins": {"Mo(OH)2": "quintet", "Mo(OH)2⁺": "quartet", "Mo(OH)2⁻": "quartet"}, "in_ωB97M-V_eV": {"adiabatic ionisation energy": 7.06, "adiabatic electron affinity": 0.84}}, {"species": "Cp", "name": "cyclopentadienyl radical", "spins": {"Cp": "doublet", "Cp⁺": "triplet", "Cp⁻": "singlet"}, "in_ωB97M-V_eV": {"adiabatic ionisation energy": 8.32, "adiabatic electron affinity": 1.78}}], "thresholds": [{"bond dissociation energy at 0 K": "MoCp(OH)2 → Mo(OH)2 + Cp", "eV": {"ωB97M-V": 3.6, "PBE0-D3(BJ)": 3.37, "r²SCAN-D4": 3.32, "B2GP-PLYP-D3(BJ)": 3.66, "CCSD(T)": 3.67}, "agreement": "They agree on its sign, and span 0.35 eV (10% of ωB97M-V's).", "of_which_eV": {"zero-point": -0.17, "spin–orbit": 0.01}}, {"dissociative ionisation": "e⁻ + MoCp(OH)2 → Mo(OH)2⁺ + Cp + 2 e⁻", "eV": {"ωB97M-V": 10.66, "PBE0-D3(BJ)": 10.45, "r²SCAN-D4": 10.33, "B2GP-PLYP-D3(BJ)": 10.62, "CCSD(T)": 10.69}, "agreement": "They agree on its sign, and span 0.36 eV (3% of ωB97M-V's).", "of_which_eV": {"zero-point": -0.14, "spin–orbit": 0.0}, "dissociation_energy_of_MoCp(OH)2⁺_into_these_in_ωB97M-V_eV": 4.43}, {"dissociative ionisation": "e⁻ + MoCp(OH)2 → Mo(OH)2 + Cp⁺ + 2 e⁻", "eV": {"ωB97M-V": 11.92, "PBE0-D3(BJ)": 11.62, "r²SCAN-D4": 11.51, "B2GP-PLYP-D3(BJ)": 11.84, "CCSD(T)": 12.06}, "agreement": "They agree on its sign, and span 0.55 eV (5% of ωB97M-V's).", "of_which_eV": {"zero-point": -0.09, "spin–orbit": 0.01}, "dissociation_energy_of_MoCp(OH)2⁺_into_these_in_ωB97M-V_eV": 5.69}, {"dissociative attachment": "e⁻ + MoCp(OH)2 → Mo(OH)2⁻ + Cp", "eV": {"ωB97M-V": 2.76, "PBE0-D3(BJ)": 2.78, "r²SCAN-D4": 2.79, "B2GP-PLYP-D3(BJ)": 2.93, "CCSD(T)": 2.8}, "agreement": "They agree on its sign, and span 0.17 eV (6% of ωB97M-V's).", "of_which_eV": {"zero-point": -0.19, "spin–orbit": 0.0}, "dissociation_energy_of_MoCp(OH)2⁻_into_these_in_ωB97M-V_eV": 3.54}, {"dissociative attachment": "e⁻ + MoCp(OH)2 → Mo(OH)2 + Cp⁻", "eV": {"ωB97M-V": 1.82, "PBE0-D3(BJ)": 1.64, "r²SCAN-D4": 1.63, "B2GP-PLYP-D3(BJ)": 1.82, "CCSD(T)": 1.86}, "agreement": "They agree on its sign, and span 0.23 eV (13% of ωB97M-V's).", "of_which_eV": {"zero-point": -0.16, "spin–orbit": 0.01}, "dissociation_energy_of_MoCp(OH)2⁻_into_these_in_ωB97M-V_eV": 2.6}, {"ion pair": "e⁻ + MoCp(OH)2 → Mo(OH)2⁺ + Cp⁻ + e⁻", "eV": {"ωB97M-V": 8.88, "PBE0-D3(BJ)": 8.72, "r²SCAN-D4": 8.65, "B2GP-PLYP-D3(BJ)": 8.78, "CCSD(T)": 8.88}, "agreement": "They agree on its sign, and span 0.23 eV (3% of ωB97M-V's).", "of_which_eV": {"zero-point": -0.13, "spin–orbit": 0.0}}]}, {"parts": [{"species": "MoCp(OH)", "name": "(cyclopentadienyl)(hydroxo)molybdenum", "spins": {"MoCp(OH)": "triplet", "MoCp(OH)⁺": "quartet", "MoCp(OH)⁻": "doublet"}, "in_ωB97M-V_eV": {"adiabatic ionisation energy": 6.19, "adiabatic electron affinity": 0.32}}, {"species": "OH", "name": "hydroxyl radical", "spins": {"OH": "doublet", "OH⁺": "triplet", "OH⁻": "singlet"}, "in_ωB97M-V_eV": {"adiabatic ionisation energy": 12.98, "adiabatic electron affinity": 1.7}}], "thresholds": [{"bond dissociation energy at 0 K": "MoCp(OH)2 → MoCp(OH) + OH", "eV": {"ωB97M-V": 3.77, "PBE0-D3(BJ)": 3.57, "r²SCAN-D4": 3.73, "B2GP-PLYP-D3(BJ)": 3.63, "CCSD(T)": 3.74}, "agreement": "They agree on its sign, and span 0.20 eV (5% of ωB97M-V's).", "of_which_eV": {"zero-point": -0.15, "spin–orbit": 0.0}}, {"dissociative ionisation": "e⁻ + MoCp(OH)2 → MoCp(OH)⁺ + OH + 2 e⁻", "eV": {"ωB97M-V": 9.95, "PBE0-D3(BJ)": 9.64, "r²SCAN-D4": 9.78, "B2GP-PLYP-D3(BJ)": 9.79, "CCSD(T)": 9.92}, "agreement": "They agree on its sign, and span 0.31 eV (3% of ωB97M-V's).", "of_which_eV": {"zero-point": -0.09, "spin–orbit": 0.0}, "dissociation_energy_of_MoCp(OH)2⁺_into_these_in_ωB97M-V_eV": 3.72}, {"dissociative ionisation": "e⁻ + MoCp(OH)2 → MoCp(OH) + OH⁺ + 2 e⁻", "eV": {"ωB97M-V": 16.75, "PBE0-D3(BJ)": 16.52, "r²SCAN-D4": 16.72, "B2GP-PLYP-D3(BJ)": 16.56, "CCSD(T)": 16.67}, "agreement": "They agree on its sign, and span 0.23 eV (1% of ωB97M-V's).", "of_which_eV": {"zero-point": -0.19, "spin–orbit": 0.0}, "dissociation_energy_of_MoCp(OH)2⁺_into_these_in_ωB97M-V_eV": 10.51}, {"dissociative attachment": "e⁻ + MoCp(OH)2 → MoCp(OH)⁻ + OH", "eV": {"ωB97M-V": 3.45, "PBE0-D3(BJ)": 3.38, "r²SCAN-D4": 3.47, "B2GP-PLYP-D3(BJ)": 3.72, "CCSD(T)": 3.26}, "agreement": "They agree on its sign, and span 0.46 eV (13% of ωB97M-V's).", "of_which_eV": {"zero-point": -0.19, "spin–orbit": 0.0}, "dissociation_energy_of_MoCp(OH)2⁻_into_these_in_ωB97M-V_eV": 4.23}, {"dissociative attachment": "e⁻ + MoCp(OH)2 → MoCp(OH) + OH⁻", "eV": {"ωB97M-V": 2.06, "PBE0-D3(BJ)": 1.99, "r²SCAN-D4": 2.11, "B2GP-PLYP-D3(BJ)": 1.9, "CCSD(T)": 1.97}, "agreement": "They agree on its sign, and span 0.21 eV (10% of ωB97M-V's).", "of_which_eV": {"zero-point": -0.15, "spin–orbit": 0.0}, "dissociation_energy_of_MoCp(OH)2⁻_into_these_in_ωB97M-V_eV": 2.84}, {"ion pair": "e⁻ + MoCp(OH)2 → MoCp(OH)⁺ + OH⁻ + e⁻", "eV": {"ωB97M-V": 8.25, "PBE0-D3(BJ)": 8.06, "r²SCAN-D4": 8.17, "B2GP-PLYP-D3(BJ)": 8.05, "CCSD(T)": 8.14}, "agreement": "They agree on its sign, and span 0.20 eV (2% of ωB97M-V's).", "of_which_eV": {"zero-point": -0.09, "spin–orbit": 0.0}}]}], "notes": ["In ωB97M-V the lowest dissociative ionisation here is e⁻ + MoCp(OH)2 → MoCp(OH)⁺ + OH + 2 e⁻, at 9.95 eV. It's the lowest in the other methods too.", "In ωB97M-V the lowest dissociative attachment here is e⁻ + MoCp(OH)2 → Mo(OH)2 + Cp⁻, at 1.82 eV. It's the lowest in the other methods too."]}, "structures": [{"species": "MoCp(OH)2", "spin": "doublet", "⟨S²⟩_in_ωB97M-V": 0.76, "spins_relaxed": ["doublet", "quartet"], "electronic_energies_of_other_low_spins_over_this_one_eV": {"quartet": {"ωB97M-V": 0.06, "PBE0-D3(BJ)": -0.1, "r²SCAN-D4": -0.07, "B2GP-PLYP-D3(BJ)": 0.0}}, "starts_relaxed": {"by the learned potential": 66, "by DFT": 4}, "in_ωB97X-D3(BJ)": {"parts": [{"part": "Mo", "count": 1, "Hirshfeld_charge_e": 0.52, "Hirshfeld_spin": 0.78}, {"part": "Cp", "count": 1, "distances_Å": {"Mo–C": [2.267, 2.272, 2.305, 2.305, 2.314]}, "Hirshfeld_charge_e": -0.07, "Hirshfeld_spin": 0.1}, {"part": "OH", "count": 1, "distances_Å": {"Mo–O": 1.901}, "Hirshfeld_charge_e": -0.23, "Hirshfeld_spin": 0.06}, {"part": "OH", "count": 1, "distances_Å": {"Mo–O": 1.89}, "Hirshfeld_charge_e": -0.22, "Hirshfeld_spin": 0.07}], "angles_degrees": {"Cp–Mo–O": [121, 126], "O–Mo–O": [113]}, "zero_point_energy_eV": 3.004, "atoms_Å": "Mo 0.000 0.000 0.000; C 1.483 -1.131 1.353; C 2.193 -0.522 0.286; C 2.046 0.902 0.377; C 1.267 1.143 1.549; C 0.890 -0.092 2.134; H 1.385 -2.200 1.540; H 2.730 -1.046 -0.505; H 2.532 1.646 -0.251; H 0.927 2.123 1.885; H 0.282 -0.228 3.027; O -1.308 1.379 0.059; H -1.191 2.264 -0.300; O -0.323 -1.259 -1.372; H 0.229 -1.726 -2.003"}}, {"species": "MoCp(OH)2⁺", "spin": "singlet", "spins_relaxed": ["singlet", "triplet"], "electronic_energies_of_other_low_spins_over_this_one_eV": {"triplet": {"ωB97M-V": 0.2, "PBE0-D3(BJ)": -0.01, "r²SCAN-D4": -0.03, "B2GP-PLYP-D3(BJ)": 0.2}}, "starts_relaxed": {"by the learned potential": 60, "by DFT": 4}, "in_ωB97X-D3(BJ)": {"parts": [{"part": "Mo", "count": 1, "Hirshfeld_charge_e": 0.78}, {"part": "Cp", "count": 1, "distances_Å": {"Mo–C": [2.256, 2.272, 2.277, 2.331, 2.334]}, "Hirshfeld_charge_e": 0.32}, {"part": "OH", "count": 2, "distances_Å": {"Mo–O": 1.806}, "Hirshfeld_charge_e": -0.05}], "angles_degrees": {"Cp–Mo–O": [117, 121], "O–Mo–O": [122]}, "zero_point_energy_eV": 3.088, "atoms_Å": "Mo 0.000 0.000 0.000; C 0.394 -0.434 -2.201; C -0.337 0.792 -2.170; C -1.606 0.547 -1.599; C -1.696 -0.837 -1.260; C -0.468 -1.441 -1.671; H 1.395 -0.574 -2.609; H 0.050 1.762 -2.486; H -2.373 1.295 -1.395; H -2.563 -1.339 -0.832; H -0.215 -2.496 -1.560; O 0.707 -1.368 0.943; H 0.940 -2.302 1.030; O -0.055 1.684 0.665; H -0.315 2.601 0.511"}}, {"species": "MoCp(OH)2⁻", "spin": "triplet", "⟨S²⟩_in_ωB97M-V": 2.01, "spins_relaxed": ["singlet", "triplet", "quintet"], "electronic_energies_of_other_low_spins_over_this_one_eV": {"singlet": {"ωB97M-V": 0.17, "PBE0-D3(BJ)": 0.2, "r²SCAN-D4": 0.19, "B2GP-PLYP-D3(BJ)": 0.05}}, "starts_relaxed": {"by the learned potential": 90, "by DFT": 7}, "in_ωB97X-D3(BJ)": {"parts": [{"part": "Mo", "count": 1, "Hirshfeld_charge_e": 0.34, "Hirshfeld_spin": 1.57}, {"part": "Cp", "count": 1, "distances_Å": {"Mo–C": [2.225, 2.232, 2.235, 2.332, 2.334]}, "Hirshfeld_charge_e": -0.57, "Hirshfeld_spin": 0.24}, {"part": "OH", "count": 1, "distances_Å": {"Mo–O": 1.991}, "Hirshfeld_charge_e": -0.37, "Hirshfeld_spin": 0.09}, {"part": "OH", "count": 1, "distances_Å": {"Mo–O": 2.053}, "Hirshfeld_charge_e": -0.4, "Hirshfeld_spin": 0.09}], "angles_degrees": {"Cp–Mo–O": [138], "O–Mo–O": [84]}, "zero_point_energy_eV": 2.944, "atoms_Å": "Mo 0.000 0.000 0.000; C 1.348 -1.475 1.201; C 2.181 -0.772 0.304; C 2.065 0.637 0.569; C 1.191 0.778 1.710; C 0.684 -0.529 2.058; H 1.176 -2.553 1.201; H 2.760 -1.214 -0.509; H 2.660 1.422 0.101; H 0.913 1.719 2.189; H 0.055 -0.779 2.913; O -1.437 1.347 -0.291; H -1.978 1.029 -1.026; O -0.906 -0.969 -1.567; H -0.511 -1.806 -1.824"}}], "notes_on_the_results": {"doubts": ["CCSD(T) is unsure, since its triples move it by 0.64 eV for e⁻ + MoCp(OH)2 → Mo(OH)2 + Cp⁺ + 2 e⁻.", "The methods disagree on the spin of MoCp(OH)2: the quartet is lower in PBE0-D3(BJ) and r²SCAN-D4, by up to 0.10 eV. The relaxed MoCp(OH)2 is taken as the doublet in every method.", "The methods disagree on the spin of MoCp(OH)2⁺: the triplet is lower in r²SCAN-D4, by up to 0.03 eV. The relaxed MoCp(OH)2⁺ is taken as the singlet in every method.", "In the reference determinant of B2GP-PLYP-D3(BJ), Mo(OH)2⁻ is a mixture of spins (⟨S²⟩ is 4.06, against 3.75 for a pure quartet), which makes B2GP-PLYP-D3(BJ) less sure.", "In the reference determinant of B2GP-PLYP-D3(BJ), MoCp(OH)⁻ is a mixture of spins (⟨S²⟩ is 1.63, against 0.75 for a pure doublet), which makes B2GP-PLYP-D3(BJ) less sure.", "In B2GP-PLYP-D3(BJ), MoCp(OH)⁻ slid away from the electronic state that it started in."]}, "run_times": ["search over shapes, conformers and spins, with the learned potential OrbMol-v2, 3 runs (5 to 15 atoms): 41 to 85 s each on 4 vCPUs (AMD EPYC, Intel Xeon).", "ωB97X-D3(BJ) relaxations of a neutral species, with its vibrations, and its single points in four functionals and with spin–orbit coupling, and its ions at that structure, its Hartree–Fock orbitals and its dipole in small fields, in PySCF, 2 runs (13 to 15 atoms): 1,822 to 2,058 s each on 8 vCPUs (AMD EPYC).", "CCSD(T) in a quadruple-zeta basis, in PySCF, 5 runs (15 atoms): 726 to 11,179 s each on 32 vCPUs (AMD EPYC, Intel Xeon).", "search over the ions' shapes, conformers and spins, with the learned potential OrbMol-v2, 4 runs (5 to 15 atoms): 28 to 190 s each on 4 vCPUs (AMD EPYC).", "ωB97X-D3(BJ) relaxations of a cation, with its vibrations, and its single points in four functionals and with spin–orbit coupling, in PySCF, 2 runs (13 to 15 atoms): 815 to 2,312 s each on 8 vCPUs (AMD EPYC).", "ωB97X-D3(BJ) relaxations of an anion, with its vibrations, and its single points in four functionals and with spin–orbit coupling, in PySCF, 2 runs (13 to 15 atoms): 919 to 1,925 s each on 8 vCPUs (AMD EPYC, Intel Xeon).", "CCSD(T) in a quadruple-zeta basis, in PySCF, with no result as it passed its time limit: 21,604 s on 32 vCPUs (AMD EPYC).", "CCSD(T) in a quadruple-zeta basis, in PySCF (15 atoms): 8,735 s on 60 vCPUs (AMD EPYC).", "ωB97X-D3(BJ) relaxations of a neutral species, with its vibrations, and its single points in four functionals and with spin–orbit coupling, and its ions at that structure, its Hartree–Fock orbitals and its dipole in small fields, in PySCF, 3 runs (2 to 10 atoms): 21 to 809 s each on 4 vCPUs (AMD EPYC).", "CCSD(T) in a quadruple-zeta basis, in PySCF, 9 runs (5 to 10 atoms): 138 to 569 s each on 8 vCPUs (AMD EPYC, Intel Xeon).", "ωB97X-D3(BJ) relaxations of a cation, with its vibrations, and its single points in four functionals and with spin–orbit coupling, in PySCF, 3 runs (2 to 10 atoms): 16 to 587 s each on 4 vCPUs (AMD EPYC).", "ωB97X-D3(BJ) relaxations of an anion, with its vibrations, and its single points in four functionals and with spin–orbit coupling, in PySCF, 3 runs (2 to 10 atoms): 16 to 669 s each on 4 vCPUs (AMD EPYC).", "CCSD(T) in a quadruple-zeta basis, in PySCF, 6 runs (13 atoms): 4,093 to 6,460 s each on 16 vCPUs (AMD EPYC).", "CCSD(T) in a quadruple-zeta basis, in PySCF, 3 runs (2 atoms): 8 s each on 4 vCPUs (AMD EPYC)."]}